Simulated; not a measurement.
{"formula": "In2GeS4", "space_group": "Pnma", "property": "point defect", "of": {"defect": "Mg on In's site", "site": ["In", "4c", 0.1247, 0.25, 0.6371]}, "method": {"name": "HSE06 supercell at one k-point, with the atoms held where r²SCAN left them after a search in PBEsol, and corrected for its size", "program": "VASP 6.6.1, with our DFT code for the band gap and the permittivities, and pydefect 0.10.1 for the correction"}, "notes": ["This Mg has no valence electron left to give once the defect's charge is −1, so at +1 the further holes are on the host's atoms. Only the nearest neighbours are listed, so longer bonds may be left out."], "values": {"host_band_gap_eV": 1.29, "stable_charges": [1, -1], "transition_levels": [{"charges": "+1/-1", "above_valence_band_eV": 0.21, "below_conduction_band_eV": 1.09}]}, "structure": {"cell": {"a": 12.707, "b": 3.891, "c": 12.839}, "sites": [["In", "4c", 0.0711, 0.25, 0.0955], ["In", "4c", 0.1247, 0.25, 0.6371], ["Ge", "4c", 0.3189, 0.25, 0.8662], ["S", "4c", 0.0889, 0.25, 0.4478], ["S", "4c", 0.265, 0.25, 0.1877], ["S", "4c", 0.3803, 0.25, 0.4741], ["S", "4c", 0.4673, 0.25, 0.7421]], "relaxed_in": "r²SCAN", "starting_structure": "a guess, made by putting other elements into another crystal's structure, and relaxing or resizing it with learned potentials"}, "ground_state": {"method": "r²SCAN", "program": "our DFT code", "energy_above_hull_meV_per_atom": 43, "magnetic_order": "none"}, "notes_on_the_results": {"notes": ["Charges from +1 to −1 were calculated, in a supercell of 84 atoms whose images lie 11.7 Å apart. There, at one mean-value k-point, away from Γ, VASP relaxed ten defect structures with PBEsol, and then, with r²SCAN, the best at each charge that the defect held. A relaxation stops, often at its first step in the second functional, once it is predicted to gain under 4 meV more in the first or 8 meV in the second, and that gain is counted. One that runs out of steps may have up to 50 meV left. The size correction (after Kumagai and Oba) uses a static permittivity of 13 to 21 by axis. Of two sites it is on the one that is lowest at a charge of −1, by 0.20 eV in PBEsol. Its other charges were started only there, and on another site its levels may differ.", "VASP then ran HSE06 on three of the defect's structures and on the perfect cell, with the atoms held. Those are the states that were stable in r²SCAN or might become so, and the hybrid hasn't tested any other charge. The valence-band top is the perfect cell's highest level, moved by r²SCAN's step from its k-point to the true top, and the gap of 1.3 eV is HSE06's by our DFT code.", "As the Fermi level rises through the gap, the defect's charge goes from +1 to −1. (+1/−1) lies 0.21 eV above the valence-band top and 1.09 eV below the conduction-band bottom. It takes more than one electron at once (negative U), and there the charge 0 lies 0.10 eV higher.", "Counting from the valence-band top, the study from r²SCAN's energies, in the same gap, has (+1/−1) at 0.10 eV.", "At a charge of −1, it has 4 S at 2.44 to 2.51 Å, where In had 4 S at 2.47 to 2.53 Å. At a charge of +1, it has 4 S at 2.41 to 2.51 Å, where In had 4 S at 2.47 to 2.53 Å, and lies 0.4 Å off the site, and two S have formed a bond of 2.09 Å.", "The remaining notes are on the crystal's structure and ground state.", "At its size, the gap in r²SCAN is typically 20 to 40% too narrow, by our tests, and can be under half the real one."], "on_the_method": {"known_error": "Only two deep acceptors' levels were checked, which were 0.06 and 0.13 eV deeper than measured."}}, "run_times": {"this_property": ["Our DFT code, r²SCAN single point (28 atoms, 20 k-points): 21 s on 4 vCPUs (AMD EPYC).", "Our DFT code, HSE06 single point (28 atoms, 24 k-points): 3.4 min on 32 vCPUs (AMD EPYC).", "Our DFT code, r²SCAN single point with band energies (28 atoms, 32 k-points, bands at 4 k-points): 24 s on 4 vCPUs (AMD EPYC).", "Our DFT code, r²SCAN DFPT Γ-point phonons, permittivity and Born charges with their ground state (28 atoms, 40 k-points, 176-point k-mesh for the density and further k-points of its own for the field's response): 5.3 min on 16 vCPUs (AMD EPYC).", "pydefect, finite-size charge corrections, 11 runs: 2 to 4 s each on 4 vCPUs (Intel Xeon), summing to 29 s.", "Its runs, timed or not, include those on the perfect crystal, and the semilocal search for the defect's structures."]}}